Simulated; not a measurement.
{"formula": "Na3AlH6", "space_group": "Fm-3m", "property": "orbital make-up of the electronic states", "method": {"name": "r²SCAN, with Löwdin's projections of the states", "program": "our DFT code", "known_error": "In our tests on 61 crystals, our DFT code and VASP agreed within 0.05 eV on a centre and 1 point on a share nine times in ten, but another choice of orbitals often changes a share by 10 to 60% of itself, and typically moves a centre by 0.1 eV, or by 0.3 for an early metal's d and 0.7 for a metal's p."}, "notes": ["Our DFT code projects the states on free atoms' orbitals, made orthogonal by Löwdin's method, and our own script averages over energy, so counts and shares are approximate.", "A shell's centre is the mean energy of the middle 80% of its filled states, over all its element's atoms, and its marks are the means around their 10% and 90% points. Its count includes its share of the bonds, so a formally empty shell has one too.", "Energies are from the valence-band top, and states are counted down to −12 eV, or −17 for Al 3p. A shell may have gaps between its marks, so its centre is a mean and needn't be a level. Weight in a distant band can pull a mark far out, and the centre too.", "The shares of the highest filled and the lowest empty state are means over any states that are degenerate with them. Those within 0.3 eV can differ, since a flatter band nearby can outweigh that state.", "The remaining notes are on the crystal's structure and ground state.", "The gap in r²SCAN is typically 20 to 30% too narrow, by our tests."], "caution": "Some of these results are doubtful; see the notes after them.", "structure": {"cell": {"a": 7.686}, "sites": [["Na", "4a", 0, 0, 0], ["Na", "8c", 0.25, 0.25, 0.25], ["Al", "4b", 0.5, 0.5, 0.5], ["H", "24e", 0.2742, 0, 0]], "relaxed_in": "r²SCAN", "starting_structure": "a calculated one from the Materials Cloud three-dimensional crystals database, as copied in the data set Massive Atomic Diversity"}, "values": {"filled_shells": {"Al 3p": {"electrons_per_atom": 2.2, "centre_eV": -3.06, "lower_mark_eV": -3.8, "upper_mark_eV": -2.5}, "H 1s": {"electrons_per_atom": 1.4, "centre_eV": -2.27, "lower_mark_eV": -5.7, "upper_mark_eV": -0.4}}, "shares_within_0.3_eV_of_the_valence_band_top_percent": {"H 1s": 98, "the rest": 2}, "shares_within_0.3_eV_of_the_conduction_band_bottom_percent": {"H 1s": 1, "Al 3p": 1, "the rest": 98}, "shares_of_the_highest_filled_state_percent": {"H 1s": 98, "the rest": 2}, "shares_of_the_lowest_empty_state_percent": {"the rest": 100}}, "ground_state": {"method": "r²SCAN", "program": "our DFT code", "energy_above_hull_meV_per_atom": 34, "magnetic_order": "none"}, "notes_on_the_results": {"notes": ["The rest of the states lies in shells that aren't named, such as most elements' outer s, or in no orbital, as between the atoms. At the conduction-band bottom it is so large that the named shells are a poor description. Most metals' empty p shells aren't projected on, so their neighbours' counts and shares take in part of that weight.", "The remaining notes are on the crystal's structure and ground state.", "The crystal lies 34 meV per atom above another structure of this formula, a measured one (COD 1521855) in space group P2_1/c."]}, "run_times": {"this_property": ["Our DFT code, r²SCAN single point with density of states (10 atoms, 6×6×6 k-mesh, 13×13×13 k-mesh for the density of states): 7 s on 4 vCPUs (AMD EPYC)."]}}